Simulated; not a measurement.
{"formula": "Nb4CrSi3", "space_group": "I4/mcm", "property": "altermagnetism and spin splitting", "method": {"name": "r²SCAN", "program": "dft", "known_error": "Its classing of a given order agreed with a second analysis for all 137 antiferromagnets in our tests, so it is as sure as the calculated order and structure."}, "notes": ["The remaining notes are on the crystal's structure and ground state.", "r²SCAN puts the magnetic metals Cr, Fe and Co too low in energy beside many of their compounds, so one that has been made can seem unstable, most of all where that element is among its competing phases.", "r²SCAN can give a metal moments that are too large, or that the real one lacks, and can choose the wrong order."], "structure": {"cell": {"a": 9.96, "c": 4.938}, "sites": [["Nb", "16k", 0.0808, 0.2186, 0], ["Cr", "4b", 0, 0.5, 0.25], ["Si", "4a", 0, 0, 0.25], ["Si", "8h", 0.1566, 0.6566, 0]], "relaxed_in": "r²SCAN", "starting_structure": "a calculated one from the Materials Project"}, "values": {"is_altermagnet": false, "largest_spin_moment_within_a_sphere_μB": 2.49}, "ground_state": {"method": "r²SCAN", "program": "dft", "energy_above_hull_meV_per_atom": 2, "magnetic_order": "antiferromagnetic"}, "notes_on_the_results": {"notes": ["In the calculated order, spins are opposed in all of the Cr–Cr pairs at 2.47 Å. The real crystal's pattern can be another.", "It isn't an altermagnet, since a translation takes one spin's atoms to the other's, which makes the two spins' bands the same at every k-point. None of the orders that were searched is one."]}}